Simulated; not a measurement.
{"formula": "SnVSbO6", "space_group": "P4_2nm", "property": "band gap", "method": {"name": "HSE06, without phonons or spin–orbit coupling, but for the values that name the coupling", "program": "dft", "known_error": "In our tests on seven magnetic oxides of Ti or V, HSE06's gap was 0.9 to 2.2 eV wider than the measured one."}, "notes": ["Whether the gap is direct is judged in the zone of the magnetic cell, which is twice as large as the crystal's primitive cell and folds its bands.", "HSE06 can hold up moments and open a false gap in a compound that is really a metal, as many with one d electron or a mixed valence are.", "That is with the moments along c, and is only an estimate, since a magnet's band edges may be other states in the two methods.", "The remaining notes are on the crystal's structure and ground state.", "r²SCAN+U can choose the wrong magnetic order, or give one to a crystal that really has none."], "values": {"band_gap_eV": 2.49, "gap_type": "indirect, but nearly direct", "least_direct_gap_eV": 2.5, "band_gap_with_spin_orbit_eV": 2.5, "sizes_of_the_largest_moments_within_atomic_spheres_μB": {"V": 1.54}}, "structure": {"cell": {"a": 4.664, "c": 9.41}, "sites": [["Sn", "2a", 0, 0, 0], ["V", "2a", 0, 0, 0.3321], ["Sb", "2a", 0, 0, 0.6656], ["O", "4c", 0.1899, 0.1899, 0.5017], ["O", "4c", 0.1969, 0.1969, 0.8279], ["O", "4c", 0.1989, 0.1989, 0.1678]], "relaxed_in": "r²SCAN+U (U = 1 eV on V)", "starting_structure": "a guess, made by putting other elements into another crystal's structure, and relaxing or resizing it with learned potentials"}, "ground_state": {"method": "r²SCAN+U", "program": "dft", "energy_above_hull_meV_per_atom": 0, "band_gap_eV": 1.34, "band_gap_with_spin_orbit_eV": 1.35, "magnetic_order": "antiferromagnetic"}, "notes_on_the_results": {"notes": ["The gap with spin–orbit coupling is HSE06's, plus the 0.01 eV that the coupling adds to the gap in r²SCAN+U on this structure."]}, "run_times": {"this_property": ["HSE06 single point with band energies (36 atoms, 45 k-points, bands at 7 k-points, spin-polarised): 2.4 min on 32 vCPUs (AMD EPYC)."]}}